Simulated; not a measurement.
{"title": "SiH₂Cl₂(g) → SiH₂Cl* + Cl*, at two top atoms that face each other across a trough (bare Si and bare Si) on otherwise H-covered Si(110)", "sort": "dissociative adsorption", "process": "epitaxy on Si from the vapour, or its doping, pretreatment or contamination", "equation": "SiH₂Cl₂(g) → SiH₂Cl* + Cl*", "surface": "H-covered Si(110): unreconstructed. Each dangling bond bears H, except at the reacting site. The site is two top atoms that face each other across a trough (Si and Si), which are bare. What it costs to uncover a site isn't counted. In the equation, * marks a group on the surface.", "molecules": ["dichlorosilane"], "series": [{"series": "dissociative adsorption, as the site changes (reaction: SiH₂Cl₂(g) → SiH₂Cl* + Cl*; crystal: Si; face: (110); cover of the other sites: H)", "what_changes": "the site", "here": "at two top atoms that face each other across a trough (bare Si and bare Si)"}, {"series": "dissociative adsorption, as the reaction changes (crystal: Si; face: (110); cover of the other sites: H; at two top atoms that face each other across a trough (bare Si and bare Si))", "what_changes": "the reaction", "here": "SiH₂Cl₂(g) → SiH₂Cl* + Cl*"}], "method": {"slab": "The slab has 5 atomic layers, and was built at the bulk's r²SCAN+rVV10 lattice constants. Its lowest layer is held, as is the underside's ending of H. The top's reconstruction and cover were chosen, and weren't tested against others. For this record DFT relaxed all but the 24 held atoms of the slab's 82 (Si₆₀H₂₂), in a periodic cell of 11.53 by 10.87 Å at 90° (1.25 nm²) that is 27.5 Å high.", "dft": "Plane-wave PAW DFT in our DFT code, with a cutoff of 510 eV (around which the plane waves fade out), a 2×2 mesh of k-points shifted from Γ by 0.5 and 0.5 of a step, Gaussian smearing of 0.02 eV and a dipole correction. Each gas is one molecule in a box, at the same cutoff. Structures were converged on r²SCAN+rVV10's own forces, to 0.03 eV/Å unless a doubt says otherwise, by our optimiser, in which a learned potential only chooses the next point. Each energy is then a single point with a search for lower electronic states, magnetic ones included. The values in HSE06-D3(BJ), rev-vdW-DF2 and RPBE are such single points on r²SCAN+rVV10's structures, and not those methods' own minima or saddles. RPBE has no dispersion term, so can put a state that dispersion binds, as it does a large adsorbed molecule, far too high.", "search": "Paths were searched with the potential PET-MAD (PET-MAD-S 1.6, learned from r²SCAN without spin), with D3(BJ) added. From 2 choices of reacting atoms it relaxed 103 poses with the bonds half made, tried to climb from 9 of them to saddles, and drove the bonds from 10 other starts, and found 10 paths, repeats included. 3 of the lowest paths were then tried in DFT. The record gives one that runs downhill from the gas if there is one, and otherwise the lowest, preferring those without side reactions. Each saddle has a negative curvature in DFT, and was followed down on both sides. A lower path, or another reaction altogether, may exist. Any barrier between the gas and the path's start wasn't searched for in DFT.", "zero_point_terms": "They are harmonic, from the vibrations of 17 atoms at and around the reacting bonds, with all the others held. Each is for r²SCAN+rVV10's own states, and needn't suit a method whose value is between others."}, "known_errors": ["This sort of step missed our check against measurements. Against 3 measured activation energies of hydrides' and HCl's sticking on Si(001) and Ge(001), with zero-point terms added and the lowest of our mechanisms for each, r²SCAN+rVV10 was off by 0.33 eV on average (98% of their mean size), and too low in each. On the same structures the error was 0.26 eV (77%) in HSE06-D3(BJ), 0.21 eV (62%) in rev-vdW-DF2, 0.19 eV (57%) in RPBE. An apparent activation energy of sticking is only a rough measure of the saddle's energy from the gas.", "In 94 random steps of this kind, a second search with two to four times the tries found a path more than 0.1 eV lower, or one with no barrier, in 6, where barriers averaged 1.0 eV. Six slower ones hadn't ended, and neither search can find a mechanism that wasn't among its routes.", "On our structures, mostly of non-metals, VASP's single points repeated 133 of r²SCAN+rVV10's barriers to 0.008 eV on average (1% of their mean size), and 159 reaction energies to 0.012 eV (1%). A finer k-mesh moved such values by under 0.01 eV on average (under 1%), and by 0.17 eV at most.", "Energies are electronic ones, extrapolated to no smearing, with no zero-point, thermal or entropy terms and no spin–orbit coupling. They hold for this slab and coverage, and the slab's size wasn't varied for this case."], "doubts": ["Some of these results are doubtful; see the notes after them."], "reacting_bonds": {"site_and_mechanism": "SiH₂Cl goes to a surface Si atom and Cl to the other", "bonds_to_form": ["Si83–Si5", "Cl84–Si8"], "bonds_to_break": ["Si83–Cl84"]}, "outcome": "One saddle was found on the path.", "values": [{"quantity": "barrier", "definition": "The energy of the saddle less that of the path's start.", "eV": null}, {"quantity": "saddle's energy from the gas", "definition": "The energy of the saddle less that of the reactants apart. It's negative where the saddle lies below the gas's level.", "eV": null}, {"quantity": "reverse barrier", "definition": "The energy of the saddle less that of the path's end.", "eV": null}, {"quantity": "largest rise", "definition": "Each method's own largest rise from one state to a later one, between the reactants and the products, among the states that it calculated. In r²SCAN+rVV10 it's from the path's start to the saddle.", "eV": null}, {"quantity": "adsorption energy", "definition": "The energy of the path's start less that of the reactants apart. It's negative where the gas binds, before it reacts. Only places near the reacting sites were searched.", "eV": {"r²SCAN+rVV10": -0.3, "HSE06-D3(BJ)": -0.44, "rev-vdW-DF2": -0.3, "RPBE": 0.16}, "agreement": "The slab's 3 methods with dispersion agree on the sign, and span 0.14 eV, or 47% of r²SCAN+rVV10's value. RPBE, without dispersion, has the opposite sign to r²SCAN+rVV10.", "zero_point_term_to_add_eV": {"r²SCAN+rVV10": 0.01}}, {"quantity": "reaction energy", "definition": "The energy of the path's end less that of the reactants apart. It's negative where the step releases energy. The product is the minimum in which this path ends, and may not be the lowest.", "eV": {"r²SCAN+rVV10": -2.32, "HSE06-D3(BJ)": -2.54, "rev-vdW-DF2": -2.35, "RPBE": -1.53}, "agreement": "The slab's 3 methods with dispersion agree on the sign, and span 0.22 eV, or 9% of r²SCAN+rVV10's value. RPBE, without dispersion, has the same sign as r²SCAN+rVV10.", "zero_point_term_to_add_eV": {"r²SCAN+rVV10": 0.04}}], "notes": ["No rate is given, since the barrier or the vibrations that were calculated don't support one."], "states": {"about": "All of these are r²SCAN+rVV10's, unless a key names another method. An atom's number is its place in the cell, and a bonded neighbour is any atom within about 1.3 times the sum of the covalent radii, which at a saddle can be a mere contact. Energies count from the surface before the step, with any arriving gas far away. An imaginary wavenumber is from DFT's curvature along a direction that the optimiser's model gave, so its size is a lower limit. Stiff vibrations are the harmonic ones above 1300 cm⁻¹, of the atoms around the reacting bonds alone. Bader's charges are left out where their basins were doubtful, and on a slab with covalent bonds between like atoms, where their signs can mislead. Löwdin's are on another scale, and are too positive by the electrons that their orbitals miss, as their mean shows. Atoms' moments are Hirshfeld's. A slab's gap and edges are those of the whole thin slab at its k-points, surface states and underside included, so they aren't the material's own. Those points omit Γ, so they can overstate even the slab's gap, and serve only to compare states. Where a molecule has no bound empty level, its LUMO is a state of its box. The dipole is the whole cell's, and is positive where its positive end is on top.", "in_order": [{"state": "the surface before the step", "is": "a minimum", "stiff_vibrations_per_cm": [2148, 2149, 2152, 2157], "bonded_neighbours_Å": {"Si5": "Si2 2.33, Si17 2.33, Si3 2.33", "Si8": "Si11 2.33, Si20 2.33, Si10 2.33"}, "loewdin_charges_e": {"Si5": 0.02, "Si8": 0.02, "mean of all atoms": 0.04}, "moments_muB": {"cell": 0.0, "Si8": -0.57, "Si5": 0.57}, "gap_eV": {"r²SCAN+rVV10": 1.21, "HSE06-D3(BJ)": 1.55}, "band_edges_from_the_vacuum_eV": {"r²SCAN+rVV10": {"highest_filled": -5.09, "lowest_empty": -3.88}, "HSE06-D3(BJ)": {"highest_filled": -5.27, "lowest_empty": -3.73}}, "dipole_e_Å": -0.02}, {"state": "the arriving gas", "is": "a molecule of SiH₂Cl₂", "lengths_Å": {"Si83–Cl84": 2.04}, "stiff_vibrations_per_cm": [2268, 2280], "bonded_neighbours_Å": {"Si83": "H86 1.47, H87 1.47, Cl84 2.04, Cl85 2.04", "Cl84": "Si83 2.04"}, "loewdin_charges_e": {"Si83": 0.97, "Cl84": -0.24, "mean of all atoms": 0.07}, "homo_lumo_gap_eV": {"r²SCAN+rVV10": 7.38, "HSE06-D3(BJ)": 8.03}}, {"state": "the path's start", "is": "a minimum", "energy_eV": -0.3, "lengths_Å": {"Si83–Si5": 4.71, "Cl84–Si8": 3.94, "Si83–Cl84": 2.04}, "stiff_vibrations_per_cm": [2146, 2148, 2153, 2158, 2247, 2271], "bonded_neighbours_Å": {"Si5": "Si17 2.33, Si2 2.33, Si3 2.33", "Si8": "Si20 2.33, Si11 2.33, Si10 2.33", "Si83": "H86 1.47, H87 1.47, Cl85 2.04, Cl84 2.04", "Cl84": "Si83 2.04"}, "loewdin_charges_e": {"Si5": 0.01, "Si8": 0.01, "Si83": 0.94, "Cl84": -0.23, "mean of all atoms": 0.04}, "moments_muB": {"cell": 0.0, "Si5": 0.55, "Si8": -0.54}, "gap_eV": {"r²SCAN+rVV10": 1.18, "HSE06-D3(BJ)": 1.53}, "dipole_e_Å": 0.02}, {"state": "the saddle", "is": "a saddle", "energy_eV": 0.1, "lengths_Å": {"Si83–Si5": 3.39, "Cl84–Si8": 2.53, "Si83–Cl84": 2.15}, "angles_deg": {"Cl84–Si83–Si5": 88, "Si83–Cl84–Si8": 140}, "imaginary_wavenumber_per_cm": 84, "stiff_vibrations_per_cm": [2109, 2119, 2158, 2162, 2236, 2309], "bonded_neighbours_Å": {"Si5": "Si17 2.34, Si2 2.36, Si3 2.36", "Si8": "Si20 2.32, Si11 2.32, Si10 2.34, Cl84 2.53", "Si83": "H87 1.46, H86 1.48, Cl85 2.03, Cl84 2.15", "Cl84": "Si83 2.15, Si8 2.53"}, "loewdin_charges_e": {"Si5": -0.26, "Si8": 0.27, "Si83": 0.9, "Cl84": -0.14, "mean of all atoms": 0.04}, "gap_eV": {"r²SCAN+rVV10": 0.89, "HSE06-D3(BJ)": 1.29}, "dipole_e_Å": 0.17}, {"state": "the path's end", "is": "a minimum", "energy_eV": -2.32, "lengths_Å": {"Si83–Si5": 2.37, "Cl84–Si8": 2.1, "Si83–Cl84": 3.21}, "stiff_vibrations_per_cm": [2147, 2156, 2159, 2179, 2227, 2263], "bonded_neighbours_Å": {"Si5": "Si3 2.35, Si2 2.35, Si83 2.37, Si17 2.38", "Si8": "Cl84 2.10, Si10 2.33, Si11 2.34, Si20 2.35", "Si83": "H86 1.47, H87 1.48, Cl85 2.08, Si5 2.37", "Cl84": "Si8 2.10"}, "loewdin_charges_e": {"Si5": -0.03, "Si8": 0.36, "Si83": 0.63, "Cl84": -0.23, "mean of all atoms": 0.04}, "gap_eV": {"r²SCAN+rVV10": 2.05, "HSE06-D3(BJ)": 2.49}, "dipole_e_Å": -0.26}]}, "structures": {"about": "Positions in Å of the reacting groups and the atoms that hold them, with the vacuum along +z. The slab is periodic in its plane, so two bonded atoms may be printed a cell apart. The minima and saddles are r²SCAN+rVV10's.", "the path's start": "Si2 3.84 1.38 14.89; Si3 7.69 1.38 14.89; Si5 5.76 2.68 14.82; Si8 3.85 6.82 14.83; Si10 1.92 8.13 14.90; Si11 5.77 8.13 14.89; Si17 5.77 4.09 12.96; Si20 3.84 5.43 12.96; Si83 4.06 5.11 18.47; Cl84 2.22 5.97 18.31; Cl85 5.51 6.56 18.46; H86 4.13 4.41 19.77; H87 4.28 4.22 17.32", "the saddle": "Si2 3.93 1.45 14.87; Si3 7.57 1.47 14.91; Si5 5.73 2.95 15.11; Si8 3.88 6.92 14.62; Si10 1.91 8.15 14.86; Si11 5.82 8.17 14.86; Si17 5.79 4.00 13.02; Si20 3.87 5.35 12.91; Si83 4.56 4.23 18.03; Cl84 3.74 5.87 16.91; Cl85 6.54 4.42 18.42; H86 3.88 4.61 19.29; H87 4.09 2.93 17.55", "the path's end": "Si2 3.85 1.34 14.88; Si3 7.70 1.31 14.85; Si5 5.79 2.66 14.97; Si8 3.83 6.89 14.82; Si10 1.90 8.20 14.85; Si11 5.78 8.17 14.87; Si17 5.77 4.07 13.05; Si20 3.84 5.43 12.98; Si83 5.85 3.45 17.21; Cl84 3.72 5.77 16.59; Cl85 7.11 2.17 18.25; H86 6.39 4.80 17.42; H87 4.52 3.28 17.84"}, "notes_on_the_results": {"doubts": ["Another proposed path, which might be lower, came to nothing in DFT. The path has a hump, at which no saddle was found."]}, "run_times": ["relaxations with the learned potential PET-MAD and D3(BJ) (82 atoms): 25 s on 8 vCPUs (AMD EPYC).", "r²SCAN+rVV10 relaxation in our DFT code, with the learned potential PET-MAD choosing the steps, 7 runs (82 to 87 atoms): 34 to 182 s each on 16 vCPUs (AMD EPYC).", "r²SCAN+rVV10 single point in our DFT code, with a search for lower electronic states, 10 runs (82 to 87 atoms): 125 to 237 s each on 16 vCPUs (AMD EPYC).", "search for the step's paths with the learned potential PET-MAD and D3(BJ) (87 atoms): 855 s on 16 vCPUs (Intel Xeon).", "r²SCAN+rVV10 relaxation of a molecule in our DFT code, with the learned potential PET-MAD choosing the steps (5 atoms): 17 s on 8 vCPUs (AMD EPYC).", "r²SCAN+rVV10 single point of a molecule in our DFT code, with a search for lower electronic states (5 atoms): 21 s on 8 vCPUs (AMD EPYC).", "r²SCAN+rVV10 search for saddles and their ends in our DFT code, with the learned potential PET-MAD choosing the steps (87 atoms): 30,664 s on 16 vCPUs (Intel Xeon).", "rev-vdW-DF2 single point of a molecule in our DFT code, with a search for lower electronic states (5 atoms): 11 s on 8 vCPUs (AMD EPYC).", "RPBE single point of a molecule in our DFT code, with a search for lower electronic states (5 atoms): 7 s on 8 vCPUs (AMD EPYC).", "HSE06-D3(BJ) single point of a molecule in our DFT code, with a search for lower electronic states (5 atoms): 16 s on 8 vCPUs (AMD EPYC).", "rev-vdW-DF2 single point in our DFT code, with a search for lower electronic states (82 atoms): 79 s on 16 vCPUs (AMD EPYC).", "RPBE single point in our DFT code, with a search for lower electronic states (82 atoms): 82 s on 16 vCPUs (AMD EPYC).", "HSE06-D3(BJ) single point in our DFT code, with a search for lower electronic states (82 atoms): 15 s on one H200.", "rev-vdW-DF2 single points on 3 structures in our DFT code, with a search for lower electronic states (87 atoms): 263 s on 16 vCPUs (Intel Xeon).", "RPBE single points on 3 structures in our DFT code, with a search for lower electronic states (87 atoms): 182 s on 16 vCPUs (AMD EPYC).", "HSE06-D3(BJ) single points on 3 structures in our DFT code, with a search for lower electronic states (87 atoms): 39 s on one H200.", "r²SCAN+rVV10 force constants by finite differences in our DFT code, 4 runs (82 to 87 atoms): 576 to 4,575 s each on 16 vCPUs (AMD EPYC, Intel Xeon).", "r²SCAN+rVV10 force constants by finite differences in our DFT code (5 atoms): 58 s on 8 vCPUs (AMD EPYC)."]}